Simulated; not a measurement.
{"property": "migration barrier of a dopant or an impurity", "host": "LiTaO3", "host_structure": "rhombohedral", "guest": "C", "defect": "interstitial C", "charge": -2, "unpaired_electrons": 0, "choice_of_charge": "A rough first look in r²SCAN tried the charges +4, +2, 0 and −2. This one was taken as the lowest of those over part of the gap. It needn't be the stable one at a given Fermi level.", "definition": "The highest point of the lowest path that was found on which the guest can travel without end in at least one direction, counted from the defect's lowest form (a form is a relaxed local minimum), at a fixed charge and spin. As for diffusion in equilibrium, the path needn't pass through that form, though a guest that starts there has to get out of it first. The guest may take a host atom's site while that atom stays beside it (within 3.3 Å for the lowest form, unless the path has a lower one, and about 4.7 Å on the way, or 0.3 Å more in the larger cell). It leaves out the energy to form the defect, and any trapping at others.", "method": "Plane-wave PAW DFT in our DFT code, on the host's r²SCAN lattice, with the supercell fixed and all atoms free. Forms were relaxed from many starts and joined by climbing-image elastic bands, in r²SCAN at 420 eV, in 80 sites with one mean-value k-point. The search then went on from its low forms and hops in 250 sites with the Γ point. In all it took 197 relaxations and 176 bands in r²SCAN. r²SCAN's barrier is from single points on the deciding structures, at 520 eV with one mean-value k-point. HSE06's adds to each of those the change from r²SCAN to HSE06 in the 80-site cell, where both relaxed the forms and the bands. HSE06 had no search of its own. The barrier has no spin polarisation. Single points at 420 eV, with the searches' k-points, then tested the lowest form and the highest saddle against r²SCAN's triplet and, if that lay under 2.5 eV above, against a start with opposite spins. Warnings about magnetism can come from those. A charged cell has a uniform background, and no correction, which would nearly cancel in a barrier. There is no zero-point, thermal, spin–orbit or added dispersion term.", "known_errors": "Against measured barriers of interstitials, r²SCAN missed 13 in covalent semiconductors, mostly silicon, by 0.11 eV on average (at worst 0.75 too low); 5 of H, Li and He in TiO₂, SnO₂ and In₂O₃ by 0.42 eV on average (at worst 1.15 too low); and 10 loosely measured ones, most in nitrides, by 0.43 eV on average (at worst 1.15 too low). HSE06 did about as well. None was of a halogen or in HfO₂, ZrO₂ or Al₂O₃, and a measured barrier can include trapping or be along a harder direction. The search can miss a lower form or path. A second one, with other random starts and twice the effort, moved 3 of 97 barriers by over 0.1 eV. VASP, on the same structures, came within 0.02 eV of 18 r²SCAN barriers of closed-shell defects in hosts with a gap, on average, and 0.11 at worst.", "doubts": ["Some of these results are doubtful; see the notes after them."], "migration_barrier_eV": {"r2SCAN": 1.04, "HSE06": 1.12}, "r2SCAN_barrier_is_for_travel": "in all three dimensions, to within about 0.05 eV", "directions": {"about": "These are r²SCAN's as relaxed, and those by extent count from form A. Directions and planes are in the conventional cell, and stand for their equivalents, which together may span more dimensions than one path does. All but the lowest had a lighter search, and so are upper bounds.", "r2SCAN_barriers_by_extent_of_travel_eV": {"along [1 -1 -1]": 1.04, "in all three dimensions": 1.05}, "if_it_never_rests_on_a_host_site": {"r2SCAN_barrier_eV": 0.95, "from_a_form_whose_r2SCAN_energy_is_eV": 0.1, "which_is": "C on a site of O, with a displaced O atom 1.4 Å from it. Nearest to the guest are 1 O at 1.38 Å and 2 Ta at 1.95 to 2.08 Å."}}, "path": {"about": "Structures and energies here are r²SCAN's as relaxed, before the final single points, and energies count from form A. A letter stands for all of a form's copies by symmetry, and a hop may be taken either way. Up to five of the lowest forms are listed, with those on the path. Other atoms than those named may lie well off their sites.", "forms": {"A": {"r2SCAN_energy_eV": 0.0, "is": "C 0.4 Å from a site of O, with a displaced O atom 1.5 Å from it. Nearest to the guest are 1 O at 1.53 Å, 2 Ta at 2.03 to 2.07 Å and 1 Li at 2.04 Å."}, "B": {"r2SCAN_energy_eV": 0.02, "is": "C 0.4 Å from a site of O, with a displaced O atom 1.5 Å from it. Nearest to the guest are 1 O at 1.52 Å, 2 Ta at 2.02 to 2.09 Å and 1 Li at 2.04 Å."}, "C": {"r2SCAN_energy_eV": 0.1, "is": "C on a site of O, with a displaced O atom 1.4 Å from it. Nearest to the guest are 1 O at 1.38 Å and 2 Ta at 1.95 to 2.08 Å."}, "D": {"r2SCAN_energy_eV": 0.1, "is": "C on a site of O, with a displaced O atom 1.4 Å from it. Nearest to the guest are 1 O at 1.37 Å and 1 Ta at 1.92 Å."}, "E": {"r2SCAN_energy_eV": 0.14, "is": "C on a site of O, with a displaced O atom 1.4 Å from it. Nearest to the guest are 1 O at 1.36 Å and 1 Ta at 1.92 Å."}, "F": {"r2SCAN_energy_eV": 0.21, "is": "C 0.8 Å from a site of O. Nearest to the guest are 1 O at 1.46 Å, 2 Ta at 1.97 to 1.99 Å and 1 Li at 2.04 Å."}, "G": {"r2SCAN_energy_eV": 0.22, "is": "C between the sites. Nearest to the guest are 1 O at 1.50 Å and 2 Ta at 1.97 Å."}, "H": {"r2SCAN_energy_eV": 0.63, "is": "C between the sites. Nearest to the guest are 1 O at 1.42 Å and 2 Ta at 1.95 to 2.09 Å."}, "I": {"r2SCAN_energy_eV": 0.77, "is": "C between the sites. Nearest to the guest are 1 O at 1.50 Å."}}, "hops": [{"hop": 1, "between": ["I", "A"], "largest_moves": "O by 1.2 Å, C by 1.2 Å and Li by 1.0 Å", "r2SCAN_energies_along_it_eV": [0.77, 0.8, 0.88, 0.72, 0.52, 0.34, 0.27, 0.1, 0.02, 0.04, 0.0]}, {"hop": 2, "between": ["I", "B"], "largest_moves": "O by 1.2 Å and C by 1.1 Å", "r2SCAN_energies_along_it_eV": [0.77, 0.88, 0.64, 0.4, 0.29, 0.16, 0.02]}, {"hop": 3, "between": ["B", "F"], "largest_moves": "O by 1.1 Å and C by 1.0 Å", "r2SCAN_energies_along_it_eV": [0.02, 0.13, 0.27, 0.3, 0.21]}, {"hop": 4, "between": ["F", "D"], "largest_moves": "O by 1.4 Å and C by 0.8 Å", "r2SCAN_energies_along_it_eV": [0.21, 0.4, 0.57, 0.34, 0.1]}, {"hop": 5, "between": ["C", "D"], "largest_moves": "Li by 1.0 Å", "r2SCAN_energies_along_it_eV": [0.1, 0.12, 0.13, 0.12, 0.1]}, {"hop": 6, "between": ["G", "C"], "largest_moves": "C by 1.0 Å, O by 0.9 Å and Li by 0.8 Å", "r2SCAN_energies_along_it_eV": [0.22, 0.31, 0.21, 0.13, 0.1]}, {"hop": 7, "between": ["G", "H"], "largest_moves": "C by 0.7 Å", "r2SCAN_energies_along_it_eV": [0.22, 0.27, 1.04, 0.73, 0.63], "is_the_highest": true}, {"hop": 8, "between": ["H", "I"], "largest_moves": "C by 0.9 Å and Li by 0.8 Å", "r2SCAN_energies_along_it_eV": [0.63, 0.78, 1.0, 0.87, 0.77]}], "a_sequence_of_hops_that_repeats": [1, 2, 3, 4, 5, 6, 7, 8, 1], "at_the_highest_saddle": "Nearest to the guest are 2 O at 1.82 to 1.98 Å, 2 Ta at 1.92 to 2.06 Å and 1 Li at 2.13 Å.", "in_HSE06": "Its value is from another path than this one, which comes close in r²SCAN."}, "r2SCAN_as_relaxed_by_sites_in_the_supercell_eV": {"80": 1.08, "250": 1.04, "80, for the larger cell's form and saddle": 1.08}, "structures": {"about": "The cells are the host's r²SCAN ones. The atoms are those within 4.5 Å of the guest, in Å from it, as r²SCAN relaxed them. The saddle needn't lie beside the lowest form.", "space_group": "R3c (161)", "conventional_cell_ang": [[5.137, 0.0, 0.0], [-2.568, 4.449, 0.0], [0.0, 0.0, 13.802]], "supercell_ang": [[0.0, 0.0, -13.802], [0.0, 14.829, 4.601], [12.842, 7.414, -4.601]], "lowest_form": ["C 0.00 0.00 0.00", "O 0.89 0.69 -1.03", "Ta 0.96 1.60 0.80", "Li -1.88 0.14 -0.79", "Ta 0.90 -1.28 -1.36", "Li 0.99 -1.29 1.62", "O 0.05 -2.75 -0.17", "O -0.96 -1.42 2.17", "O -0.57 1.51 2.25", "O -0.64 -1.18 -2.58", "O 1.94 0.38 2.17", "O 2.58 -1.50 -0.19", "O -0.08 3.01 -0.09", "O -2.65 -1.57 -0.13", "O -1.06 1.60 -2.48", "O -2.57 1.86 -0.14", "Ta -1.58 -2.85 0.80", "O 2.78 1.93 0.01", "Li 0.93 1.52 -2.87", "O 1.99 -0.34 -2.80", "Ta -1.57 0.15 3.10", "Li 3.59 0.18 -0.73", "Ta -1.59 3.11 -1.45", "Li -1.57 3.10 1.52", "O -3.23 0.34 2.15", "O -3.17 -0.07 -2.42", "O 1.60 3.07 2.21", "Ta -1.62 0.10 -3.78", "O 1.57 -2.95 -2.45", "O 1.98 -2.99 2.15", "Li 0.98 1.63 3.78", "O -0.02 -0.06 4.44", "O 1.90 3.28 -2.41"], "highest_saddle": ["C 0.00 0.00 0.00", "O 1.16 -0.67 -1.23", "Ta 1.57 1.10 -0.08", "O 0.04 1.36 1.44", "Ta -0.78 -0.41 1.87", "Li -1.00 -0.41 -1.84", "O -0.27 -2.22 1.23", "Li 1.65 -1.89 0.47", "O -1.94 1.33 -1.25", "O 0.68 2.45 -1.22", "O -2.58 -0.21 1.14", "Li -0.97 2.64 0.49", "O 2.63 -0.20 1.14", "O -1.91 -2.15 -1.17", "O 0.69 -0.65 3.33", "Li 1.65 1.10 2.86", "Ta -0.87 -3.44 -0.22", "O 0.73 -3.29 -1.23", "O -0.27 0.97 -3.46", "Ta 1.65 -1.97 -2.55", "Ta -3.49 1.01 -0.21", "O 2.36 2.52 1.17", "Ta -0.85 2.53 -2.51", "O 3.28 1.22 -1.25", "O -1.52 0.96 3.44", "O -2.86 2.48 1.11", "O 0.02 -1.78 -3.54", "Li -3.47 -1.95 0.48", "O 3.29 -2.18 -1.25", "O -1.84 -1.72 3.37", "O -2.46 -0.65 -3.46", "O -4.12 -0.51 -1.18", "O 0.03 4.26 1.14", "O -1.54 3.98 -1.17", "Li -0.90 -3.37 2.76", "O 2.67 -0.67 -3.53", "Li -3.41 0.97 2.76"]}, "notes_on_the_results": {"doubts": ["The lowest form's or the saddle's largest moves, in the smaller cell and then in HSE06, add up to over 0.8 Å, so HSE06's value is less sure."]}, "warnings_in_any_run_including_those_set_aside": {"cutoff_below_recommended": "The cutoff of 420 eV is below the recommended 500 eV.", "changed_orbitals": "An atom's p, d or f electrons moved to other orbitals or atoms between two SCF runs.", "changed_spin": "The magnetic moment of an atom or the cell changed by 0.1 Bohr magnetons between two SCF runs.", "neb_electronic_states": "The barrier may be based on energies from two different electronic states.", "neb_end_point": "The last end point is at least 0.137 eV higher than another geometry on the same side of the energy maximum, so the barrier from this end point is underestimated.", "barrier_in_doubt": "The path is highest at an end point, so it has no barrier, to the accuracy of force_tolerance.", "lost_moment": "An atom or the cell lost its initial magnetic moment."}, "run_times": ["a first look at one charge, with several r²SCAN relaxations side by side, in our DFT code (81 atoms): 265 s on 16 vCPUs (AMD EPYC).", "a stretch of the search, which is many r²SCAN relaxations and elastic bands, in our DFT code, 5 runs (81 to 251 atoms): 917 to 7,703 s each on 16 vCPUs (AMD EPYC, Intel Xeon).", "r²SCAN single point, in our DFT code, 2 runs (81 atoms): 9 to 15 s each on 16 vCPUs (AMD EPYC).", "r²SCAN single point, at the higher cutoff and on the finer mesh, in our DFT code, 8 runs (251 atoms): 38 to 69 s each on 16 vCPUs (AMD EPYC).", "relaxations in r²SCAN and then in HSE06, in our DFT code, 3 runs (81 atoms): 64 to 80 s each on 16 vCPUs (AMD EPYC).", "elastic bands in r²SCAN and then in HSE06, with their ends' relaxations, in our DFT code, 5 runs (81 atoms): 369 to 752 s each on 16 vCPUs (AMD EPYC).", "HSE06 single point, in our DFT code (81 atoms): 38 s on 16 vCPUs (AMD EPYC).", "r²SCAN single points that test a closed shell against spin-polarised states, in our DFT code (251 atoms): 221 s on 16 vCPUs (AMD EPYC).", "r²SCAN and HSE06 single points that test a closed shell against spin-polarised states, in our DFT code, 2 runs (81 atoms): 221 to 249 s each on 16 vCPUs (AMD EPYC)."]}